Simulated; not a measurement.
{"formula": "Rb3Cd2F7", "space_group": "I4/mmm", "property": "orbital make-up of the electronic states", "method": {"name": "r²SCAN, with Löwdin's projections of the states", "program": "our DFT code", "known_error": "In our tests on 61 crystals, our DFT code and VASP agreed within 0.05 eV on a centre and 1 point on a share nine times in ten, but another choice of orbitals often changes a share by 10 to 60% of itself, and typically moves a centre by 0.1 eV, or by 0.3 for an early metal's d and 0.7 for a metal's p."}, "notes": ["Our DFT code projects the states on free atoms' orbitals, made orthogonal by Löwdin's method, and our own script averages over energy, so counts and shares are approximate.", "A shell's centre is the mean energy of the middle 80% of its filled states, over all its element's atoms, and its marks are the means around their 10% and 90% points. Its count includes its share of the bonds, so a formally empty shell has one too.", "What a shell has below the lowest energy that is counted, as in the 2s bands of N, O and F, is left out, so its count can be short.", "In our tests against measurement (in arXiv:1505.05245 and arXiv:2007.11150), r²SCAN put the d states of Zn and Cd 1.6 to 3.2 eV too high.", "Energies are from the valence-band top, and states are counted down to −12 eV, or −17 for Rb 4p and Cd 4d. A shell may have gaps between its marks, so its centre is a mean and needn't be a level. Weight in a distant band can pull a mark far out, and the centre too.", "The shares of the highest filled and the lowest empty state are means over any states that are degenerate with them. Those within 0.3 eV can differ, since a flatter band nearby can outweigh that state.", "These states are calculated without spin–orbit coupling, which would split Rb 4p.", "The remaining notes are on the crystal's structure and ground state.", "The gap of a halide in r²SCAN is typically 25 to 35% too narrow, by our tests."], "caution": "Some of these results are doubtful; see the notes after them.", "structure": {"cell": {"a": 4.416, "c": 22.637}, "sites": [["Rb", "2a", 0, 0, 0], ["Rb", "4e", 0, 0, 0.1844], ["Cd", "4e", 0, 0, 0.402], ["F", "2b", 0, 0, 0.5], ["F", "4e", 0, 0, 0.3048], ["F", "8g", 0, 0.5, 0.0957]], "relaxed_in": "r²SCAN", "starting_structure": "a calculated one, made by putting other elements into a structure from the Materials Project or the Crystallography Open Database and relaxing it with the learned potential PET-OMat"}, "values": {"filled_shells": {"Rb 4p": {"electrons_per_atom": 6.0, "centre_eV": -8.1, "lower_mark_eV": -8.2, "upper_mark_eV": -8.0}, "Cd 4d": {"electrons_per_atom": 9.9, "centre_eV": -5.13, "lower_mark_eV": -6.0, "upper_mark_eV": -2.5}, "F 2p": {"electrons_per_atom": 5.8, "centre_eV": -1.8, "lower_mark_eV": -4.1, "upper_mark_eV": -0.9}}, "shares_within_0.3_eV_of_the_valence_band_top_percent": {"F 2p": 75, "Cd 4d": 24, "the rest": 1}, "shares_within_0.3_eV_of_the_conduction_band_bottom_percent": {"F 2p": 4, "the rest": 96}, "shares_of_the_highest_filled_state_percent": {"F 2p": 72, "Cd 4d": 27}, "shares_of_the_lowest_empty_state_percent": {"F 2p": 2, "the rest": 97}}, "ground_state": {"method": "r²SCAN", "program": "our DFT code", "energy_above_hull_meV_per_atom": 0, "magnetic_order": "none"}, "notes_on_the_results": {"notes": ["The highest energy at which Rb 4p holds most of the states is −7.90 eV, and the next band begins 1.50 eV above that.", "The rest of the states lies in shells that aren't named, such as most elements' outer s, or in no orbital, as between the atoms. At the conduction-band bottom it is so large that the named shells are a poor description. Most metals' empty p shells aren't projected on, so their neighbours' counts and shares take in part of that weight."]}, "run_times": {"this_property": ["Our DFT code, r²SCAN single point with density of states (12 atoms, 6×6×6 k-mesh, 13×13×13 k-mesh for the density of states): 24 s on 16 vCPUs (Intel Xeon)."]}}